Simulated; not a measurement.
{"formula": "Rb2KPu2O7", "space_group": "I4/mmm", "property": "band gap", "method": {"name": "HSE06, without phonons or spin–orbit coupling", "program": "dft", "known_error": "In our tests HSE06 left no gap in two magnets that are measured to have one of about 1 eV or more."}, "notes": ["The calculation keeps the crystal's symmetry, so it could miss a gap that needs orbitals or charges to order, or atoms to pair.", "The remaining notes are on the crystal's structure and ground state.", "A partly filled 5f shell has several states in r²SCAN, and a calculation can end in one that is up to 0.1 eV per atom above the lowest, with another gap and another ranking of the magnetic orders.", "r²SCAN can give a metal moments that are too large, or that the real one lacks, and can choose the wrong order."], "caution": "The crystal's structure or ground state is in some doubt; see the notes after the results.", "structure": {"cell": {"a": 4.295, "c": 22.346}, "sites": [["Rb", "4e", 0, 0, 0.1891], ["K", "2a", 0, 0, 0], ["Pu", "4e", 0, 0, 0.4062], ["O", "2b", 0, 0, 0.5], ["O", "4e", 0, 0, 0.3197], ["O", "8g", 0, 0.5, 0.092]], "relaxed_in": "r²SCAN", "starting_structure": "a calculated one from the Alexandria database"}, "values": {"band_gap_eV": 0.0}, "ground_state": {"method": "r²SCAN", "program": "dft", "energy_above_hull_meV_per_atom": 51, "band_gap_eV": 0.0, "band_gap_with_spin_orbit_eV": 0.0, "magnetic_order": "antiferromagnetic"}, "notes_on_the_results": {"notes": ["The remaining notes are on the crystal's structure and ground state.", "The ground state's moments on plutonium are the spins alone, without the orbital moments that spin–orbit coupling brings. The real moments on plutonium, and their order, may be quite different, or they may vanish.", "A distortion to a lower symmetry strains the crystal by up to 0.2% and shifts atoms by up to 0.02 Å, which is averaged out in the structure that is given.", "r²SCAN puts the filled 5f levels of plutonium too high and the empty ones too low, which can close a gap. Such salts are usually insulators, so the real crystal may well have a gap."]}, "run_times": {"this_property": ["HSE06 single point with band energies, 3 runs (12 atoms, 100 k-points, bands at 7 k-points, spin-polarised): 7.7 to 22 min each on 16 vCPUs (Intel Xeon), summing to 47 min.", "PBEsol+U single point, 3 runs (12 atoms, 20 k-points, spin-polarised): 20 to 32 s each on 4 vCPUs (Intel Xeon), summing to 74 s.", "PBEsol+U search for the lowest filling of the orbitals (12 atoms, 20 k-points, spin-polarised, light settings): 2.6 min on 4 vCPUs (Intel Xeon).", "HSE06 single point (12 atoms, 100 k-points, spin-polarised): 4.9 min on 16 vCPUs (Intel Xeon).", "Together these used 14 vCPU-hours."]}}